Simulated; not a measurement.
{"formula": "GaVF6", "space_group": "R-3", "property": "relaxed structure and formation energy", "method": {"name": "r²SCAN+U (U = 1 eV on V)", "program": "dft", "known_error": "On oxides and halides with a U in our tests, it missed measured formation enthalpies by 0.03 eV per atom and volumes by 1% on average. Its competing phases and elements may have used any of our builds. Put on one zero, their energies agreed within 0.13 meV per atom in nine of ten, but about one magnetic run in fifty ended in another state."}, "notes": ["A learned potential took the relaxation's first steps, and DFT finished it. No distortion of lower symmetry was looked for, except any that an order of spins or orbitals brings, so the crystal may be unstable against one.", "The hull is built from a list of measured and predicted phases of these elements, in the same method. Most of those were relaxed by a learned potential and then loosely by DFT, which in a few left the potential's cell as it was.", "The energies of the metals with a U, and of O₂, F₂ and Cl₂, each have a shift that is fitted to measured formation enthalpies.", "In our tests on fluorides of Cr and Co, the method favoured the metal's higher valence by about 0.2 eV per metal atom, which bears on the energy above the hull.", "The formation energy is relative to α-Ga, V's fitted energy and F₂'s fitted energy.", "Our list of phases has no other structure of this formula, so none was compared.", "In our tests on five chlorides and bromides, the gap in r²SCAN with a U was up to 1.5 eV too narrow. We have tested no fluoride, whose gap may be several eV too narrow.", "r²SCAN+U can choose the wrong magnetic order, or give one to a crystal that really has none."], "caution": "Some of these results are doubtful; see the notes after them.", "structure": {"cell": {"a": 5.007, "c": 13.29}, "sites": [["Ga", "3a", 0, 0, 0], ["V", "3b", 0, 0, 0.5], ["F", "18f", 0.005, 0.3834, 0.7486]], "relaxed_in": "r²SCAN+U (U = 1 eV on V)", "before_relaxation": {"source": "a calculated one from the Alexandria database", "space_group": "R-3", "cell": {"a": 5.144, "c": 13.514}, "sites": [["Ga", "3a", 0, 0, 0], ["V", "3b", 0, 0, 0.5], ["F", "18f", 0.0052, 0.3926, 0.7485]]}}, "values": {"formation_energy_eV_per_atom": -3.055, "energy_above_hull_meV_per_atom": 0, "band_gap_eV": 1.88, "gap_is_direct": false, "least_direct_gap_eV": 1.93, "density_g_per_cm3": 4.05, "volume_Å3_per_atom": 12.02, "magnetic_order": "ferromagnetic", "kind_of_order_is_decided_in_this_method": false, "net_moment_μB_per_formula_unit": 2.0, "dimensions_of_bonding": 3, "is_polar": false, "nearest_neighbours_Å": {"Ga–F": 1.89, "V–F": 1.94}, "neighbours": {"Ga": "6 F at 1.89 Å [GaF₆ octahedron]", "V": "6 F at 1.94 Å [VF₆ octahedron]", "F": "1 Ga at 1.89 Å and 1 V at 1.94 Å (Ga–F–V 144°)"}, "shortest_distances_of_other_pairs_Å": {"Ga–V": 3.64}, "lowest_mixture_of_other_formulas": [{"formula": "GaF3", "space_group": "R-3c", "share_of_atoms": 0.5, "formation_energy_eV_per_atom": -2.918, "structure_is_from": "the Materials Project"}, {"formula": "VF3", "space_group": "R-3c", "share_of_atoms": 0.5, "formation_energy_eV_per_atom": -3.192}], "energy_above_that_mixture_meV_per_atom": 0}, "notes_on_the_results": {"notes": ["The lowest orders that were compared lie within 1 meV per magnetic atom of each other, so in this method the crystal would order only below about 10 K, if at all, unless other pairs of spins couple more strongly.", "Through its 6 F, Ga shares corners with 6 V. Through its 6 F, V shares corners with 6 Ga.", "The relaxed crystal is itself among the listed phases, one from Alexandria.", "The magnetic order is undecided, since the lowest states are too close to rank with confidence.", "Occupations of the d shells' natural orbitals, out of 1 for each spin, with U = 1 eV on V: V, majority 0.99 × 2, 0.19 × 2, 0.11 and minority 0.17 × 2, 0.09, 0.06 × 2.", "The electrons with a U may settle in several states, and this is the lowest that a search found in this cell.", "The band gap is indirect, from the zone-boundary point k = (0, 0.5, 1) to Γ. Both edges of the gap belong to the majority spin. The least direct gap within one spin lies at the zone-boundary point k = (0, 0.5, 1). Here k is in the reciprocal axes of the conventional cell."]}, "run_times": {"relaxation_and_ground_state": ["The learned potential PET-OMat, first guess at the structure, which DFT may not use (8 atoms): 8 s on 4 vCPUs (Intel Xeon).", "r²SCAN+U single point, 10 runs: from 6 s (8 atoms, 4×4×4 k-mesh, light settings) to 26 s (8 atoms, 8×8×8 k-mesh, spin-polarised) on 4 vCPUs (AMD EPYC), summing to 2.3 min.", "r²SCAN+U single point (16 atoms, 256 k-points, spin-polarised): 25 s on 16 vCPUs (AMD EPYC).", "r²SCAN+U search for the lowest filling of the orbitals, 2 runs (8 atoms, 3×3×3 k-mesh, spin-polarised, light settings): 6 to 17 s each on 4 vCPUs (AMD EPYC).", "r²SCAN+U relaxation (8 atoms, 98 k-points, spin-polarised, 7 steps): 14 s on 4 vCPUs (AMD EPYC).", "r²SCAN+U single point with band energies (8 atoms, 8×8×8 k-mesh, bands at 90 k-points, spin-polarised): 11 s on 16 vCPUs (AMD EPYC).", "r²SCAN+U single point with band energies (8 atoms, 8×8×8 k-mesh, bands at 10 k-points, spin-polarised): 21 s on 4 vCPUs (AMD EPYC).", "Together these used 23 vCPU-minutes."]}}